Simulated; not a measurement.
{"capacitor": "A film of polar (Pca2₁) HfO₂ (001), 8 cation planes thick, at the polar bulk's lattice, between B-ended ZrB₂(0001) electrodes", "model": "It's a periodic stack at 0 K, which starts as one domain with abrupt, coherent interfaces, though the search may move their outermost anions. One slab of the electrode joins the film's top to the next image's bottom, which shorts the capacitor. The cell's area is 78.5 Å², each plane has 6 of the film's cations, and the electrodes are strained onto it. Unless a change is named, the film starts stoichiometric, with each face ending in half of a plane of O, one for each outermost cation. Polarisation is counted from the cubic fluorite's, with every O kept between its two planes of cations.", "method": "Plane-wave PAW DFT in VASP 6.6.1 at 520 eV, with 2 irreducible k-points, Gaussian smearing of 0.15 eV and no spin. For each face the learned potential PET-MAD proposed structures, from a basin-hopping search of the registry and the outermost atoms' places, at one orientation of the electrode. Where it found several low ones, they were ranked by three DFT steps each, in a film of 6 cation planes whose middle was held as in the bulk. The whole stack's atoms and its third cell vector were then relaxed in r²SCAN+rVV10, with PET-MAD proposing the steps. Every other method is a single point on that structure. A barrier is the distance from the Fermi level to the film's band edge, extrapolated to its outermost cations along the straight line of the electrostatic potential at its middle's atoms, whose slope is the field. In a polar (001) fluorite that line is fitted with a tail from each face, which falls to 31% a plane, so its field is the one that the middle would have without the faces' distortions. r²SCAN+rVV10's edges are those of a crystal that repeats the film's middle, on a Γ-centred mesh and without spin–orbit coupling. Each other method's edges are those, moved by its difference from r²SCAN+rVV10 in the bulk. r²SCAN+rVV10, PBEsol, LDA and RPBE, whose gaps are too small, are each self-consistent in the whole stack, as is TASK, whose gap is wider. The values with HSE06's edges keep r²SCAN+rVV10's potential and Fermi level in the stack. The polarisation is the Berry phase of the crystal that repeats the middle, and the displacement field adds the electrons' response to the film's field, by PBEsol's optical permittivity. A layer's offset is null where it lacks a fifth or more of the bulk's anions. A contact is a pair within 1.2 times the sum of its covalent radii, and isn't a bond where anions lie between two metals.", "known_errors": "These ideal interfaces miss our marks against measured ones, which are rough, oxidised and full of defects. Our 52 barriers with HSE06's edges are a mean of 0.6 eV (28%) off, counting three that we couldn't calculate as wholly wrong, and their changes between electrodes 0.47 eV (94%), with 71% of signs right. In GaN the Fermi level always came out too near the valence band, by up to 1.2 eV. In our own tests, HSE06 in the whole stack differed from its edges alone by a mean of 0.15 eV, and by up to 0.7 (25%). An electrode twice as thick moved two stacks' barriers by up to 0.07 eV (3%), and Quantum ESPRESSO matched VASP's PBEsol barriers to a mean of 0.01 eV (under 1%). The barriers' changes on switching also miss our mark. Eight are a mean of 0.7 eV (130%) from measured ones, which is worse than guessing no change. SrRuO₃'s screening length on BaTiO₃ is 2.1 and 3.4 times two measured ones. An electrode twice as thick moved two stacks' changes by 0.05 eV (14 and 10%). Faces of nearly the same energy can have very different barriers, and the search can miss a lower one. Between HfO₂, Hf₀.₅Zr₀.₅O₂ and ZrO₂ on one electrode, beyond the usual shift between those films, 30% of the barriers differed by over 0.25 eV (14% of their mean), and the worst by 2.5 eV, which can reverse the change on switching. So such a difference may come from the face that was found, and not from the film or electrode.", "numerical_checks": "The relaxation took 6 DFT points, and left a largest force of 0.019 eV/Å. With the faces' tails fitted, r²SCAN+rVV10's voltage across the film, as the top's barrier less the bottom's, is 1.14 V, where a plain line gives 0.74. A single point with spin ended with no moment over 0.05 µB. A finer k-mesh moves PBEsol's barriers by up to 0.016 eV (0.4% of its gap), and the voltage across the film from 1.089 to 1.079 V (by 1%).", "the_film's_bulk": {"lattice": "stress-free", "atoms_in_its_cell": 12, "that_cell's_r²SCAN+rVV10_edges_A": [5.221, 5.012, 5.035], "angles_deg": [90.0, 90.0, 90.0], "gaps_eV": {"r²SCAN+rVV10": 4.95, "PBEsol": 4.36, "LDA": 4.28, "RPBE": 4.54, "TASK": 5.82, "HSE06": 6.12}, "the_polar_phase's_r²SCAN+rVV10_polarisation_across_the_film_uC_per_cm2": 54.8, "its_PBEsol_optical_permittivity": 5.0}, "the_electrodes": {"crystal": "AlB₂-type ZrB₂", "face": "B-ended ZrB₂(0001)", "r²SCAN+rVV10_bulk_a_b_c_A": [3.165, 3.165, 3.546], "principal_strains_to_fit_the_film_percent": [-4.8, -5.0], "atomic_planes": 7, "atoms_in_its_first_plane": {"B": 20}}, "on_switching": {"about": "The downward state is the upward one inverted. Each polarity has its own lowest interfaces, so these include any change in their bonding or registry, which a real electrode may not follow. The effective screening length is ε₀ times the barrier's change over the displacement field's, and is negative where that bonding outweighs the imperfect screening.", "either_electrode": {"electron_barrier_with_the_polarisation_pointing_away_less_towards_it_eV": {"r²SCAN+rVV10": -1.14, "PBEsol": -1.09, "LDA": -1.06, "RPBE": -1.11, "TASK": -1.23, "the_methods_agree_in_sign": "yes", "PBEsol_on_a_finer_k-mesh": -1.08}, "r²SCAN+rVV10_effective_screening_length_A": -0.075}}, "polarised_upwards": {"outcome": "It stays polar, with 118% of the bulk's polarisation across its middle.", "between_the_outermost_cation_planes_A": 17.44, "barriers_at_the_bottom_and_top_eV": {"HSE06's edges on r²SCAN+rVV10's line-up": {"for_electrons": [2.75, 3.89], "for_holes": [3.5, 2.36]}, "r²SCAN+rVV10": {"for_electrons": [2.32, 3.47], "for_holes": [2.76, 1.61]}, "PBEsol": {"for_electrons": [2.03, 3.12], "for_holes": [2.47, 1.38]}, "LDA": {"for_electrons": [1.95, 3.02], "for_holes": [2.46, 1.39]}, "RPBE": {"for_electrons": [2.16, 3.28], "for_holes": [2.51, 1.4]}, "TASK": {"for_electrons": [2.85, 4.08], "for_holes": [3.1, 1.87]}, "PBEsol_on_a_finer_k-mesh": {"for_electrons": [2.04, 3.12], "for_holes": [2.45, 1.37]}}, "upward_field_in_the_film_MV_per_cm": {"r²SCAN+rVV10": 6.6, "PBEsol": 6.2, "LDA": 6.1, "RPBE": 6.4, "TASK": 7.1}, "r²SCAN+rVV10_in_the_middle": {"upward_polarisation_of_its_structure_at_no_field_uC_per_cm2": 64.7, "upward_displacement_field_uC_per_cm2": 67.6, "strain_across_the_film_percent": -0.7}, "r²SCAN+rVV10_cation_planes_from_the_bottom": {"height_A": [0.0, 2.51, 5.03, 7.54, 10.04, 12.53, 14.97, 17.44], "cations'_offset_above_their_layer's_anions_A": [null, 0.31, 0.33, 0.34, 0.34, 0.35, 0.34, null], "that_offset_in_the_bulk_A": [0.29, 0.29, 0.29, 0.29, 0.29, 0.29, 0.29, 0.29], "states_at_the_Fermi_level_per_eV_and_cation": [0.045, 0.0016, 9.1e-05, 1e-05, 2e-05, 0.00024, 0.0027, 0.065], "nearest_phase_of_each_pair_of_neighbouring_layers": ["polar upwards", "polar upwards", "polar upwards", "polar upwards", "polar upwards", "polar upwards", "polar upwards, but distorted"], "cations'_mean_Bader_charge_e": [2.54, 2.66, 2.66, 2.66, 2.66, 2.66, 2.66, 2.47]}, "r²SCAN+rVV10_interfaces": {"bottom": {"outermost_cations_to_the_electrode's_first_plane_A": 2.41, "that_plane's_buckling_A": 0.24, "outermost_non-metals'_heights_beyond_those_cations_A": {"O": [1.11, 1.11, 1.13, 1.14, 1.21, 1.23]}, "contacts_from_the_film_to_the_electrode": [{"pair": "O–B", "per_nm2": 15.3, "shortest_and_mean_A": [1.49, 1.53]}, {"pair": "Hf–B", "per_nm2": 24.2, "shortest_and_mean_A": [2.45, 2.79]}], "Bader_charge_of_the_electrode's_nearer_half_e_per_nm2": 5.1, "outermost_non-metals'_mean_Bader_charges_e": {"O": -1.58}, "search": "PET-MAD relaxed 192 structures, and DFT tried 4. In J/m² over the chosen one they had 0.00, 0.20, 0.18, 0.14 in r²SCAN+rVV10, roughly, and 0.00, 0.10, 0.12, 0.20 on PET-MAD."}, "top": {"outermost_cations_to_the_electrode's_first_plane_A": 2.15, "that_plane's_buckling_A": 0.43, "outermost_non-metals'_heights_beyond_those_cations_A": {"O": [-0.54, -0.54, 0.42, 0.43, 0.44, 0.76]}, "contacts_from_the_film_to_the_electrode": [{"pair": "O–B", "per_nm2": 6.4, "shortest_and_mean_A": [1.54, 1.57]}, {"pair": "Hf–B", "per_nm2": 35.7, "shortest_and_mean_A": [2.44, 2.7]}, {"pair": "Hf–Zr", "per_nm2": 7.6, "shortest_and_mean_A": [3.8, 4.02]}], "the_film_is_reconstructed_here": "Its atoms under the outermost cations lie up to 1.0 Å from the bulk's sites.", "Bader_charge_of_the_electrode's_nearer_half_e_per_nm2": -1.34, "outermost_non-metals'_mean_Bader_charges_e": {"O": -1.37}, "search": "PET-MAD relaxed 192 structures, and DFT tried 4. In J/m² over the chosen one they had 0.00, 0.16, 0.19, 0.32 in r²SCAN+rVV10, roughly, and 0.00, 0.04, 0.07, 0.08 on PET-MAD."}}, "r²SCAN+rVV10_structure": {"formula": "O96Hf48B80Zr30", "cell_A": [[5.221, 0.0, 0.0], [0.0, 15.035, 0.0], [1.008, -7.173, 32.915]], "only_these_atoms_are_printed": "those from 0.7 Å inside the outermost cations' planes to 3.7 Å outside", "atoms_x_y_z_A": "B 1.06 6.53 -2.53; B 3.58 2.06 -2.52; B 0.13 5.12 -2.49; B 0.17 8.00 -2.48; B 3.68 11.12 -2.47; B 2.72 6.59 -2.46; B 0.12 11.03 -2.45; B 2.79 9.63 -2.44; B 3.64 8.06 -2.43; B 2.80 12.58 -2.43; B 1.04 9.57 -2.41; B 2.75 3.53 -2.41; B 3.59 14.05 -2.41; B 0.97 3.65 -2.40; B 0.95 0.59 -2.36; B 0.10 14.09 -2.36; B 2.76 0.53 -2.32; B 1.04 12.49 -2.32; B 3.63 5.12 -2.30; B 0.03 2.10 -2.29; O 0.71 8.61 -1.23; O 3.32 8.95 -1.21; O 0.60 13.30 -1.14; O 1.84 0.60 -1.13; O 0.58 2.95 -1.11; O 3.12 4.27 -1.11; Hf 5.02 4.83 -0.04; Hf 2.45 2.47 -0.01; Hf 2.44 12.59 -0.01; Hf 5.20 14.99 0.00; Hf 2.37 7.49 0.02; Hf 4.98 9.97 0.05; O 0.70 6.52 0.64; O 3.30 10.93 0.67; O 4.64 5.80 16.89; O 2.03 6.76 16.90; Hf 2.74 0.04 17.38; Hf 2.82 5.02 17.38; Hf 0.14 12.59 17.39; Hf 0.20 7.51 17.44; Hf 0.16 2.68 17.52; Hf 2.71 9.73 17.53; O 1.89 11.59 17.86; O 4.67 0.76 17.87; O 2.08 1.92 17.88; O 4.38 10.86 18.20; B 2.06 2.37 19.38; B 1.99 11.45 19.39; B 4.71 9.87 19.42; B 4.63 0.88 19.43; B 3.76 8.38 19.47; B 1.14 3.96 19.51; B 2.01 8.36 19.53; B 3.81 11.48 19.53; B 4.61 3.96 19.54; B 2.01 14.40 19.64; B 2.02 5.42 19.65; B 3.73 5.43 19.66; B 1.13 6.89 19.66; B 4.63 6.90 19.66; B 1.18 9.84 19.67; B 4.64 12.98 19.70; B 3.72 14.38 19.70; B 3.80 2.47 19.71; B 1.10 12.98 19.72; B 1.16 0.84 19.80"}}, "run_times": ["r²SCAN+rVV10 relaxation of the film's bulk crystal in VASP (12 atoms): 678 s on 32 vCPUs (AMD EPYC).", "r²SCAN+rVV10, PBEsol, LDA, RPBE, TASK band edges of the film's bulk crystal in VASP (12 atoms): 100 s on 32 vCPUs (AMD EPYC).", "HSE06 band edges of the film's bulk crystal in VASP (12 atoms): 1,671 s on 32 vCPUs (AMD EPYC).", "r²SCAN+rVV10 Berry phases and PBEsol optical permittivity of the film's bulk crystal in VASP (12 atoms): 1,045 s on 32 vCPUs (AMD EPYC).", "r²SCAN+rVV10 relaxation of an electrode's bulk crystal in VASP (3 atoms): 338 s on 16 vCPUs (AMD EPYC).", "search for an interface's structure with the learned potential PET-MAD, 2 runs (182 atoms): 1,246 to 1,278 s each on 32 vCPUs (AMD EPYC).", "first relaxation of a capacitor with the learned potential PET-MAD, 8 runs (218 to 254 atoms): 21 to 33 s each on 8 vCPUs (AMD EPYC).", "r²SCAN+rVV10 relaxation of a capacitor in VASP, with steps from PET-MAD, 8 runs (218 to 254 atoms): 2,104 to 5,877 s each on 32 vCPUs (AMD EPYC, Intel Xeon).", "r²SCAN+rVV10 single point of a capacitor in VASP, with Bader charges by critic2 (254 atoms): 2,239 s on 32 vCPUs (Intel Xeon).", "PBEsol, LDA, RPBE single points of a capacitor in VASP (254 atoms): 2,785 s on 32 vCPUs (AMD EPYC).", "PBEsol single point of a capacitor in VASP (254 atoms): 2,014 s on 32 vCPUs (AMD EPYC).", "r²SCAN+rVV10 single point of a capacitor with spin in VASP (254 atoms): 4,109 s on 32 vCPUs (AMD EPYC).", "TASK single point of a capacitor in VASP (254 atoms): 2,033 s on 32 vCPUs (Intel Xeon).", "r²SCAN+rVV10 band edges and Berry phase of a crystal that repeats the film's middle in VASP (12 atoms): 68 s on 32 vCPUs (Intel Xeon)."]}